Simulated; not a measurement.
{"material": "HfO2, as a (101) film at -1% biaxial strain", "series": ["HfO2, in a cell of 32 formula units, as a film at -1% strain: the film's plane changes", "Fluorite oxides, in a cell of 32 formula units, as a (101) film at -1% strain: the host changes", "HfO2, in a cell of 32 formula units, as a (101) film: the strain changes"], "method": "Plane-wave PAW DFT in our DFT code, with static nuclei, in a neutral periodic cell of 32 formula units, Hf32O64. Structures were searched with the learned potential PET-MAD, which also proposed the steps, and relaxed on r²SCAN+rVV10's forces at the k-point (¼, ¼, ¼). Values in r²SCAN, PBEsol and LDA are each relaxed again in that functional, on its own lattice, and HSE06's are single points on the r²SCAN+rVV10 structures. Energies, gaps and charges are taken on four k-points that include Γ, after a search for lower electronic states, which also tries spin in the main method, and in the others if the gap is narrow. A gap is between the last filled and the first empty level there, a defect's included. The smooth cutoff is centred at 570 eV, or 510 eV in HSE06. The film is a bulk cell with no surfaces, whose plane is held at this strain from the same composition's stress-free polar phase (positive is tensile). It can stretch and shear out of that plane. The polar phase's long axis is a, its polar and spacer layers alternate along b, and its polar axis is c. Space groups are those of the pure oxides. Each phase was tested for a plateau by relaxing its atoms further, towards 0.001 eV/Å, and then its cell if they moved, and any fall of over 0.5 meV per formula unit was kept. Coordinations are Hoppe's effective ones, with their weighted bond lengths. Each rival phase is clamped to the same plane, in the lowest of the orientations that fit it best. The polar phase has the film's named orientation, and is listed again in its own lowest one, which is the fair match for its rivals. Lattices are in the first one's axes. The other methods keep the main one's orientations, which needn't be their lowest, as the functionals differ in how far they favour a denser one. A phase that wasn't found may last in an orientation that fits less well. Two cells' levels are lined up by the mean electrostatic potential at their O atoms. There is no vibrational, surface or interface energy.", "known_errors": ["The checks against measurements give mean differences, for r²SCAN+rVV10 unless another method is named. Our marks were set beforehand. A value's is in brackets, and changes between compositions or stresses have to be within 50% of their size, with 80% going the right way.", "The polar phase's lattice constants, against measured ones of HfO2 with Ce, Y or Zr and of ZrO2: 0.6% off on 16 values (mark 1%). This met our marks.", "The HSE06 gap, against a film of Hf0.5Zr0.5O2: 6% too high on 1 value (mark 10%). This met our marks.", "The tetragonal phase's energy over the monoclinic's at 0 K, against the heats of that change in hot HfO2 and ZrO2: 28% too high on 2 values (mark 30%); the change is 98% off. This missed our marks.", "Whether the dopants with which one lab found a high remanent polarisation (Y, La, Sr, Ba, Nd, Sm and Er) favour polar over monoclinic HfO2, at 6.25%, more than those with a low one (Al, Ga, In, Mg, Co and Ni): 42 of 42 pairs go the right way. This met our marks. The order within either group wasn't tested.", "Which way HfO2's phases move with more Y, Sr, Ba, Mg or Ce, against experiment: 5 of 6 go the right way. This met our marks. The wrong one is Mg's.", "Other dopants weren't checked, nor the effects of vacancies or strain.", "VASP's r²SCAN+rVV10 differs by 6% on 23 energies (of 36 meV per formula unit on average).", "In undoped crystals, on 33 energies (of 47 meV per formula unit on average), the differences from the RPA are 6% for r²SCAN+rVV10, 33% for r²SCAN, 13% for PBEsol, 35% for LDA and 50% for HSE06.", "A doped cell's stress-free phases are searched twice, the second time harder. So a lower form may remain.", "Another quasi-random arrangement of the dopants changed 84 energies between phases by 24% on average, and 28 meV per formula unit at most."], "doubts": ["Some of these results are doubtful; see the notes after them."], "energy_over_the_polar_phase_meV_per_formula_unit": {"monoclinic (P2₁/c)": {"r²SCAN+rVV10": 54.8, "r²SCAN": 29.7, "PBEsol": 46.8, "LDA": 73.3, "HSE06": 10.4, "methods_agree_on_the_sign": "yes"}, "antipolar orthorhombic (Pbca)": {"r²SCAN+rVV10": -23.8, "r²SCAN": -20.2, "PBEsol": -20.6, "LDA": -22.5, "HSE06": -19.3, "methods_agree_on_the_sign": "yes"}, "tetragonal (P4₂/nmc)": {"r²SCAN+rVV10": 85.2, "r²SCAN": 86.5, "PBEsol": 78.7, "LDA": 71.4, "HSE06": 79.5, "methods_agree_on_the_sign": "yes"}, "best-oriented polar": {"r²SCAN+rVV10": 0.0, "r²SCAN": 0.0, "PBEsol": 0.0, "LDA": 0.0, "HSE06": 0.0, "methods_agree_on_the_sign": "too close to tell"}}, "lowest_of_these": {"r²SCAN+rVV10": "antipolar", "r²SCAN": "antipolar", "PBEsol": "antipolar", "LDA": "antipolar", "HSE06": "antipolar"}, "changes": {"from": "HfO2, as a (101) film at 0% biaxial strain", "the monoclinic (P2₁/c) phase's energy over that of the polar phase in the film's named orientation, in meV per formula unit": {"r²SCAN+rVV10": -16.7, "r²SCAN": -12.7, "PBEsol": -18.0, "LDA": -23.9, "HSE06": -15.0, "methods_agree_on_the_sign": "yes", "note": "In the other case a cell that this rests on has partly collapsed towards another phase or variant."}, "the antipolar orthorhombic (Pbca) phase's energy over that of the polar phase in the film's named orientation, in meV per formula unit": {"r²SCAN+rVV10": -5.2, "r²SCAN": -5.2, "PBEsol": -4.9, "LDA": -5.0, "HSE06": -5.1, "methods_agree_on_the_sign": "yes"}, "the tetragonal (P4₂/nmc) phase's energy over that of the polar phase in the film's named orientation, in meV per formula unit": {"r²SCAN+rVV10": 2.3, "r²SCAN": 2.3, "PBEsol": 1.9, "LDA": 1.3, "HSE06": -0.2, "methods_agree_on_the_sign": "too close to tell"}, "the best-oriented polar phase's energy over that of the polar phase in the film's named orientation, in meV per formula unit": {"r²SCAN+rVV10": 0.0, "r²SCAN": 0.0, "PBEsol": 0.0, "LDA": 0.0, "HSE06": 0.0, "methods_agree_on_the_sign": "too close to tell"}, "the polar phase's gap, in eV": {"r²SCAN+rVV10": 0.01, "r²SCAN": 0.01, "PBEsol": 0.0, "LDA": 0.0, "HSE06": 0.01, "methods_agree_on_the_sign": "too close to tell"}, "the polar phase's last filled and first empty levels, in eV": {"HSE06": [-0.02, -0.01]}}, "phases": {"polar orthorhombic (Pca2₁)": {"search": "PET-MAD relaxed 1 start, of which 1 kept this phase, and r²SCAN+rVV10 refined 1.", "r²SCAN+rVV10": {"a_b_c_A": [5.229, 4.968, 5.039], "angles_deg": [90.0, 88.9, 90.0], "volume_per_cation_site_A3": 32.72, "by_element": {"Hf": {"coordination": 6.8, "bond_A": 2.125, "bader_charge_e": 2.73}, "O": {"coordination": 3.4, "bond_A": 2.123, "bader_charge_e": -1.36}}, "mean_anion_shifts_from_fluorite_A": {"tetragonal_along_a": 0.351, "polar_along_c": 0.293, "antipolar_along_c": 0.295}, "mean_stress_in_the_plane_GPa": -4.2}, "r²SCAN": {"a_b_c_A": [5.244, 4.98, 5.056], "angles_deg": [90.0, 88.9, 90.0]}, "PBEsol": {"a_b_c_A": [5.227, 4.968, 5.038], "angles_deg": [90.0, 88.9, 90.0]}, "LDA": {"a_b_c_A": [5.182, 4.928, 4.992], "angles_deg": [90.0, 88.9, 90.0]}, "gap_eV": {"r²SCAN+rVV10": 4.98, "r²SCAN": 4.99, "PBEsol": 4.38, "LDA": 4.37, "HSE06": 6.15}}, "monoclinic (P2₁/c)": {"search": "PET-MAD relaxed 2 starts, of which 2 kept this phase, and r²SCAN+rVV10 refined 2.", "r²SCAN+rVV10": {"a_b_c_A": [5.158, 4.968, 5.483], "angles_deg": [90.0, 85.0, 90.0], "volume_per_cation_site_A3": 34.99, "by_element": {"Hf": {"coordination": 6.0, "bond_A": 2.1, "bader_charge_e": 2.73}, "O": {"coordination": 3.1, "bond_A": 2.103, "bader_charge_e": -1.37}}, "mean_stress_in_the_plane_GPa": 1.0}, "r²SCAN": {"a_b_c_A": [5.168, 4.98, 5.51], "angles_deg": [90.0, 85.0, 90.0]}, "PBEsol": {"a_b_c_A": [5.158, 4.968, 5.483], "angles_deg": [90.0, 85.0, 90.0]}, "LDA": {"a_b_c_A": [5.121, 4.928, 5.421], "angles_deg": [90.0, 85.0, 90.0]}, "gap_eV": {"r²SCAN+rVV10": 5.21, "r²SCAN": 5.21, "PBEsol": 4.57, "LDA": 4.54, "HSE06": 6.37}, "last_filled_and_first_empty_levels'_shifts_from_the_polar_phase_eV": {"HSE06": [-0.17, 0.04]}}, "antipolar orthorhombic (Pbca)": {"search": "PET-MAD relaxed 4 starts, of which 4 kept this phase, and r²SCAN+rVV10 refined 4.", "r²SCAN+rVV10": {"a_b_c_A": [5.212, 4.968, 5.038], "angles_deg": [90.0, 89.1, 90.0], "volume_per_cation_site_A3": 32.61, "by_element": {"Hf": {"coordination": 6.9, "bond_A": 2.129, "bader_charge_e": 2.73}, "O": {"coordination": 3.5, "bond_A": 2.127, "bader_charge_e": -1.36}}, "mean_stress_in_the_plane_GPa": -3.0}, "r²SCAN": {"a_b_c_A": [5.224, 4.98, 5.055], "angles_deg": [90.0, 89.2, 90.0]}, "PBEsol": {"a_b_c_A": [5.211, 4.968, 5.036], "angles_deg": [90.0, 89.1, 90.0]}, "LDA": {"a_b_c_A": [5.169, 4.928, 4.99], "angles_deg": [90.0, 89.1, 90.0]}, "gap_eV": {"r²SCAN+rVV10": 4.9, "r²SCAN": 4.89, "PBEsol": 4.29, "LDA": 4.28, "HSE06": 6.07}, "last_filled_and_first_empty_levels'_shifts_from_the_polar_phase_eV": {"HSE06": [-0.11, -0.2]}}, "tetragonal (P4₂/nmc)": {"search": "PET-MAD relaxed 2 starts, of which 2 kept this phase, and r²SCAN+rVV10 refined 2.", "r²SCAN+rVV10": {"a_b_c_A": [5.063, 4.968, 5.186], "angles_deg": [90.0, 89.2, 90.0], "volume_per_cation_site_A3": 32.61, "by_element": {"Hf": {"coordination": 6.6, "bond_A": 2.132, "bader_charge_e": 2.74}, "O": {"coordination": 3.3, "bond_A": 2.132, "bader_charge_e": -1.37}}, "mean_stress_in_the_plane_GPa": -4.3}, "r²SCAN": {"a_b_c_A": [5.076, 4.98, 5.213], "angles_deg": [90.0, 89.1, 90.0]}, "PBEsol": {"a_b_c_A": [5.062, 4.968, 5.179], "angles_deg": [90.0, 89.2, 90.0]}, "LDA": {"a_b_c_A": [5.02, 4.928, 5.113], "angles_deg": [90.0, 89.4, 90.0]}, "gap_eV": {"r²SCAN+rVV10": 5.19, "r²SCAN": 5.24, "PBEsol": 4.54, "LDA": 4.43, "HSE06": 6.35}, "last_filled_and_first_empty_levels'_shifts_from_the_polar_phase_eV": {"HSE06": [-0.12, 0.08]}}, "non-polar orthorhombic (Pbcn)": {"search": "PET-MAD relaxed 2 starts, of which 0 kept this phase, and r²SCAN+rVV10 refined 1.", "not_found": "In r²SCAN+rVV10 it relaxed to a structure nearer to the monoclinic phase. It ended 0.20 Å rms from the pure monoclinic phase, with 0 atoms over 0.7 Å from its sites, and 47% of the way to the Pbcn phase. That end lies at +54.8 meV per formula unit from the polar phase."}, "best-oriented polar": {"search": "PET-MAD relaxed 4 starts, of which 4 kept this phase, and r²SCAN+rVV10 refined 4.", "r²SCAN+rVV10": {"a_b_c_A": [5.229, 4.968, 5.039], "angles_deg": [90.0, 88.9, 90.0], "volume_per_cation_site_A3": 32.72, "by_element": {"Hf": {"coordination": 6.8, "bond_A": 2.125, "bader_charge_e": 2.73}, "O": {"coordination": 3.4, "bond_A": 2.123, "bader_charge_e": -1.36}}, "mean_stress_in_the_plane_GPa": -4.2}, "r²SCAN": {"a_b_c_A": [5.244, 4.98, 5.056], "angles_deg": [90.0, 88.9, 90.0]}, "PBEsol": {"a_b_c_A": [5.227, 4.968, 5.038], "angles_deg": [90.0, 88.9, 90.0]}, "LDA": {"a_b_c_A": [5.182, 4.928, 4.992], "angles_deg": [90.0, 88.9, 90.0]}, "gap_eV": {"r²SCAN+rVV10": 4.98, "r²SCAN": 4.99, "PBEsol": 4.38, "LDA": 4.37, "HSE06": 6.15}, "last_filled_and_first_empty_levels'_shifts_from_the_polar_phase_eV": {"HSE06": [0.0, 0.0]}}}, "r²SCAN+rVV10_structure_of_the_polar_phase": {"cell_A": [[10.458, 0.0, 0.092], [0.0, 9.937, 0.0], [0.1, 0.0, 10.078]], "fractional_positions": {"Hf": "0.0166 0.0088 0.0002; 0.0166 0.0088 0.5002; 0.9834 0.2403 0.2498; 0.9834 0.2403 0.7498; 0.0166 0.5088 0.0002; 0.0166 0.5088 0.5002; 0.9834 0.7403 0.2498; 0.9834 0.7403 0.7498; 0.2333 0.0096 0.2498; 0.2333 0.0096 0.7498; 0.2667 0.2412 0.0002; 0.2667 0.2412 0.5002; 0.2333 0.5096 0.2498; 0.2333 0.5096 0.7498; 0.2667 0.7412 0.0002; 0.2667 0.7412 0.5002; 0.5166 0.0088 0.0002; 0.5166 0.0088 0.5002; 0.4834 0.2403 0.2498; 0.4834 0.2403 0.7498; 0.5166 0.5088 0.0002; 0.5166 0.5088 0.5002; 0.4834 0.7403 0.2498; 0.4834 0.7403 0.7498; 0.7333 0.0096 0.2498; 0.7333 0.0096 0.7498; 0.7667 0.2412 0.0002; 0.7667 0.2412 0.5002; 0.7333 0.5096 0.2498; 0.7333 0.5096 0.7498; 0.7667 0.7412 0.0002; 0.7667 0.7412 0.5002", "O": "0.1317 0.1460 0.1248; 0.1176 0.1467 0.3749; 0.1317 0.1460 0.6248; 0.1176 0.1467 0.8749; 0.0653 0.4124 0.1834; 0.1854 0.4119 0.4332; 0.0653 0.4124 0.6834; 0.1854 0.4119 0.9332; 0.1317 0.6460 0.1248; 0.1176 0.6467 0.3749; 0.1317 0.6460 0.6248; 0.1176 0.6467 0.8749; 0.0653 0.9124 0.1834; 0.1854 0.9119 0.4332; 0.0653 0.9124 0.6834; 0.1854 0.9119 0.9332; 0.3816 0.1040 0.1248; 0.3676 0.1033 0.3749; 0.3816 0.1040 0.6248; 0.3676 0.1033 0.8749; 0.3153 0.3376 0.1835; 0.4355 0.3380 0.4332; 0.3153 0.3376 0.6835; 0.4355 0.3380 0.9332; 0.3816 0.6040 0.1248; 0.3676 0.6033 0.3749; 0.3816 0.6040 0.6248; 0.3676 0.6033 0.8749; 0.3153 0.8376 0.1835; 0.4355 0.8380 0.4332; 0.3153 0.8376 0.6835; 0.4355 0.8380 0.9332; 0.6317 0.1460 0.1248; 0.6176 0.1467 0.3749; 0.6317 0.1460 0.6248; 0.6176 0.1467 0.8749; 0.5653 0.4124 0.1834; 0.6854 0.4119 0.4332; 0.5653 0.4124 0.6834; 0.6854 0.4119 0.9332; 0.6317 0.6460 0.1248; 0.6176 0.6467 0.3749; 0.6317 0.6460 0.6248; 0.6176 0.6467 0.8749; 0.5653 0.9124 0.1834; 0.6854 0.9119 0.4332; 0.5653 0.9124 0.6834; 0.6854 0.9119 0.9332; 0.8816 0.1040 0.1248; 0.8676 0.1033 0.3749; 0.8816 0.1040 0.6248; 0.8676 0.1033 0.8749; 0.8153 0.3376 0.1835; 0.9355 0.3380 0.4332; 0.8153 0.3376 0.6835; 0.9355 0.3380 0.9331; 0.8816 0.6040 0.1248; 0.8676 0.6033 0.3749; 0.8816 0.6040 0.6248; 0.8676 0.6033 0.8749; 0.8153 0.8376 0.1835; 0.9355 0.8380 0.4332; 0.8153 0.8376 0.6835; 0.9355 0.8380 0.9331"}}, "notes_on_the_results": {"doubts": ["The cell that is listed as the monoclinic phase is strongly distorted, and lies 33% of the way to the tetragonal phase."]}, "run_times": ["one phase's search with PET-MAD, and its r²SCAN+rVV10 relaxations in our DFT code, 5 runs (96 atoms): 79 to 106 s each on 4 vCPUs (AMD EPYC).", "tighter r²SCAN+rVV10 relaxations of the phases in our DFT code, 6 runs (96 atoms): 49 to 116 s each on 8 vCPUs (AMD EPYC, Intel Xeon).", "one phase's r²SCAN+rVV10 relaxations in our DFT code as a clamped film, with starts and steps from PET-MAD, 6 runs (96 atoms): 191 to 769 s each on 8 vCPUs (AMD EPYC, Intel Xeon).", "r²SCAN+rVV10 single points in our DFT code, with a search for lower electronic states and Bader charges (96 atoms): 1,462 s on 8 vCPUs (AMD EPYC).", "the phases, bands and saddle relaxed again in r²SCAN, in our DFT code, with steps from PET-MAD (96 atoms): 2,530 s on 8 vCPUs (AMD EPYC).", "tighter r²SCAN relaxations of the phases in our DFT code (96 atoms): 475 s on 8 vCPUs (AMD EPYC).", "r²SCAN single points in our DFT code, with a search for lower electronic states (96 atoms): 2,489 s on 8 vCPUs (Intel Xeon).", "the phases, bands and saddle relaxed again in PBEsol, in our DFT code, with steps from PET-MAD (96 atoms): 2,165 s on 8 vCPUs (Intel Xeon).", "tighter PBEsol relaxations of the phases in our DFT code (96 atoms): 235 s on 8 vCPUs (Intel Xeon).", "PBEsol single points in our DFT code, with a search for lower electronic states (96 atoms): 664 s on 8 vCPUs (Intel Xeon).", "the phases, bands and saddle relaxed again in LDA, in our DFT code, with steps from PET-MAD (96 atoms): 1,606 s on 8 vCPUs (AMD EPYC).", "tighter LDA relaxations of the phases in our DFT code (96 atoms): 169 s on 8 vCPUs (AMD EPYC).", "LDA single points in our DFT code, with a search for lower electronic states (96 atoms): 790 s on 8 vCPUs (Intel Xeon).", "HSE06 single points in our DFT code, with a search for lower electronic states (96 atoms): 7,237 s on 16 vCPUs (Intel Xeon).", "HSE06 single points in our DFT code, with a search for lower electronic states (96 atoms): 90 s on one H100."]}